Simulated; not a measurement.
{"formula": "Sr3Ga3TaSi2O14", "space_group": "P321", "property": "phonon spectrum", "method": {"name": "harmonic phonons by finite displacements in r²SCAN", "program": "The DFT code for the forces and phonopy 4.13 for the interpolation, with our own scripts for the force constants and sums", "known_error": "In our tests of r²SCAN on insulators without moments, the highest optical frequency at Γ, without any longitudinal shift, was typically 1.3% from the measured one (91 crystals) and the entropy at 298 K 1.2% (62), with nine in ten within about 6 and 4%, but one soft polar mode was 30% too low."}, "notes": ["The force constants are from frozen waves at 6 distinct wavevectors, on a superlattice that is at least 16 Å across.", "The LO–TO splitting is from Born charges and ε∞ found by perturbation theory with r²SCAN.", "The optical frequencies at Γ are without the shift of the longitudinal modes.", "The sums over the modes are given whether or not the crystal survives to each temperature, and leave out anharmonicity and thermal expansion.", "An instability between the calculated wavevectors could be missed, as could a weak one to a uniform strain.", "The Debye temperature is that of a Debye spectrum with the same mean frequency, and can lie far from the usual one, which rests on the sound waves.", "The dispersion's lines are in the reciprocal axes of the conventional cell, and run from Γ up to the wave that doubles the primitive cell. A point with * is interpolated, which is least sure for the lowest branches, and can make a real mode imaginary. At ζ = 0 the longitudinal modes have their shift for that direction.", "The values leave out spin–orbit coupling.", "The remaining notes are on the crystal's structure and ground state.", "In a wide-gap oxide of Ti, V, Nb, Ta, Mo or W, the gap in r²SCAN is typically 0 to 15% below the measured edge of absorption, by our tests."], "structure": {"cell": {"a": 8.306, "c": 5.079}, "sites": [["Sr", "3e", 0.4282, 0, 0], ["Ga", "3f", 0.7457, 0, 0.5], ["Ta", "1a", 0, 0, 0], ["Si", "2d", "1/3", "2/3", 0.5357], ["O", "2d", "1/3", "2/3", 0.2214], ["O", "6g", 0.0949, 0.2218, 0.2311], ["O", "6g", 0.167, 0.6927, 0.6692]], "relaxed_in": "r²SCAN", "starting_structure": "a measured one from the Crystallography Open Database"}, "values": {"has_imaginary_modes": false, "highest_frequency_cm-1": 1037, "optical_frequencies_at_gamma_cm-1": [63, 96, 96, 97, 112, 112, 121, 121, 125, 131, 146, 146, 153, 158, 158, 183, 183, 194, 194, 195, 205, 227, 227, 239, 244, 254, 254, 260, 283, 292, 292, 302, 302, 326, 326, 346, 435, 435, 450, 450, 475, 475, 505, 515, 515, 546, 546, 554, 587, 587, 595, 601, 627, 662, 662, 698, 698, 810, 873, 873, 888, 892, 930, 930, 993, 1000], "highest_longitudinal_frequency_at_gamma_cm-1": 1034, "frequencies_at_zone_boundary_cm-1": {"M": [55, 56, 68, 79, 80, 87, 96, 104, 109, 115, 120, 125, 141, 146, 147, 150, 162, 171, 175, 182, 194, 196, 200, 202, 225, 227, 240, 248, 251, 268, 269, 271, 295, 302, 306, 306, 320, 324, 352, 437, 441, 444, 474, 477, 477, 512, 529, 539, 548, 550, 569, 576, 580, 599, 600, 622, 669, 692, 700, 700, 810, 872, 890, 891, 906, 926, 964, 996, 997], "L": [69, 81, 84, 95, 95, 102, 106, 108, 113, 115, 117, 123, 130, 138, 141, 154, 156, 170, 175, 180, 183, 189, 196, 200, 205, 216, 218, 225, 237, 249, 264, 267, 299, 301, 309, 316, 338, 340, 356, 436, 448, 456, 465, 474, 484, 500, 510, 513, 547, 550, 551, 555, 562, 601, 615, 661, 664, 665, 699, 710, 828, 876, 888, 891, 900, 915, 930, 1017, 1023], "A": [86, 86, 88, 88, 94, 97, 106, 106, 115, 115, 118, 125, 125, 134, 143, 143, 162, 171, 171, 181, 181, 196, 198, 206, 206, 211, 217, 217, 230, 249, 265, 283, 288, 288, 326, 326, 337, 337, 356, 439, 439, 449, 449, 489, 489, 490, 515, 515, 548, 552, 552, 556, 556, 587, 627, 663, 663, 695, 695, 709, 830, 874, 874, 891, 896, 922, 922, 1013, 1037]}, "dispersion_cm-1": {"(ζ, 0, 0)": {"ζ = 0": [0, 0, 0, 63, 96, 97, 98, 112, 112, 121, 125, 125, 131, 146, 148, 153, 158, 160, 183, 194, 194, 195, 205, 225, 227, 227, 239, 244, 254, 255, 260, 283, 292, 302, 302, 305, 326, 334, 346, 435, 449, 450, 471, 475, 477, 505, 515, 541, 546, 554, 554, 587, 590, 595, 601, 627, 662, 697, 698, 703, 810, 873, 888, 892, 903, 930, 963, 993, 1000], "ζ = 1/4*": [34, 36, 53, 71, 90, 94, 96, 106, 113, 114, 119, 128, 133, 146, 151, 156, 161, 162, 184, 187, 189, 194, 201, 221, 224, 230, 234, 248, 252, 259, 263, 279, 294, 302, 304, 308, 324, 326, 350, 436, 445, 446, 473, 476, 477, 509, 520, 541, 547, 551, 561, 582, 587, 597, 601, 624, 665, 695, 699, 701, 810, 872, 889, 892, 905, 928, 964, 994, 999], "ζ = 1/2": [55, 56, 68, 79, 80, 87, 96, 104, 109, 115, 120, 125, 141, 146, 147, 150, 162, 171, 175, 182, 194, 196, 200, 202, 225, 227, 240, 248, 251, 268, 269, 271, 295, 302, 306, 306, 320, 324, 352, 437, 441, 444, 474, 477, 477, 512, 529, 539, 548, 550, 569, 576, 580, 599, 600, 622, 669, 692, 700, 700, 810, 872, 890, 891, 906, 926, 964, 996, 997]}, "(ζ, ζ, 0)": {"ζ = 0": [0, 0, 0, 63, 96, 97, 98, 112, 112, 121, 125, 125, 131, 146, 148, 153, 158, 160, 183, 194, 194, 195, 205, 225, 227, 227, 239, 244, 254, 255, 260, 283, 292, 302, 302, 305, 326, 334, 346, 435, 449, 450, 471, 475, 477, 505, 515, 541, 546, 554, 554, 587, 590, 595, 601, 627, 662, 697, 698, 703, 810, 873, 888, 892, 903, 930, 963, 993, 1000], "ζ = 1/3*": [47, 47, 58, 85, 90, 90, 106, 106, 107, 121, 121, 129, 141, 145, 145, 150, 152, 168, 168, 186, 186, 194, 201, 201, 231, 231, 244, 251, 251, 267, 267, 267, 297, 301, 303, 303, 323, 323, 353, 440, 440, 441, 473, 477, 477, 513, 536, 536, 548, 550, 573, 574, 574, 600, 600, 621, 679, 679, 700, 700, 809, 870, 890, 890, 919, 919, 962, 996, 996], "ζ = 1/2": [55, 56, 68, 79, 80, 87, 96, 104, 109, 115, 120, 125, 141, 146, 147, 150, 162, 171, 175, 182, 194, 196, 200, 202, 225, 227, 240, 248, 251, 268, 269, 271, 295, 302, 306, 306, 320, 324, 352, 437, 441, 444, 474, 477, 477, 512, 529, 539, 548, 550, 569, 576, 580, 599, 600, 622, 669, 692, 700, 700, 810, 872, 890, 891, 906, 926, 964, 996, 997]}, "(0, 0, ζ)": {"ζ = 0": [0, 0, 0, 76, 96, 96, 103, 112, 112, 121, 121, 125, 134, 146, 146, 158, 158, 175, 183, 183, 194, 194, 195, 205, 227, 227, 244, 245, 254, 254, 282, 292, 292, 302, 302, 311, 326, 326, 346, 435, 435, 450, 450, 475, 475, 509, 515, 515, 546, 546, 554, 587, 587, 601, 616, 662, 662, 698, 698, 725, 810, 873, 873, 891, 892, 930, 930, 1000, 1034], "ζ = 1/4": [50, 53, 80, 93, 97, 98, 105, 108, 115, 116, 119, 129, 130, 131, 135, 157, 163, 169, 172, 178, 184, 186, 203, 209, 213, 220, 231, 236, 244, 248, 276, 285, 289, 294, 313, 326, 330, 331, 353, 433, 442, 449, 449, 480, 484, 499, 511, 519, 547, 548, 551, 569, 578, 592, 623, 658, 666, 697, 697, 716, 821, 873, 874, 891, 895, 925, 927, 1006, 1036], "ζ = 1/2": [86, 86, 88, 88, 94, 97, 106, 106, 115, 115, 118, 125, 125, 134, 143, 143, 162, 171, 171, 181, 181, 196, 198, 206, 206, 211, 217, 217, 230, 249, 265, 283, 288, 288, 326, 326, 337, 337, 356, 439, 439, 449, 449, 489, 489, 490, 515, 515, 548, 552, 552, 556, 556, 587, 627, 663, 663, 695, 695, 709, 830, 874, 874, 891, 896, 922, 922, 1013, 1037]}}, "density_of_states": {"bin_width_cm-1": 100, "percent_of_modes": [9, 24, 16, 8, 9, 12, 8, 2, 6, 4, 2]}, "mean_frequency_cm-1": 396, "mean_frequency_by_element_cm-1": {"Sr": 132, "Ga": 251, "Ta": 173, "Si": 588, "O": 472}, "debye_temperature_of_the_mean_frequency_K": 760, "widest_gap_cm-1": 84, "branch_groups": [{"branches": 38, "range_cm-1": [0, 340], "kinetic_energy_percent": {"O": 45, "Sr": 24, "Ga": 19}}, {"branches": 1, "range_cm-1": [346, 357], "kinetic_energy_percent": {"O": 67, "Ga": 22}}, {"branches": 21, "range_cm-1": [433, 725], "kinetic_energy_percent": {"O": 84}}, {"branches": 1, "range_cm-1": [809, 830], "kinetic_energy_percent": {"O": 95}}, {"branches": 6, "range_cm-1": [870, 964], "kinetic_energy_percent": {"O": 76, "Si": 23}}, {"branches": 2, "range_cm-1": [993, 1037], "kinetic_energy_percent": {"O": 55, "Si": 45}}], "zero_point_energy_meV_per_atom": 73.6, "vibrational_free_energy_meV_per_atom": {"50 K": 73, "100 K": 72, "200 K": 62, "298 K": 45, "600 K": -42, "1000 K": -210}, "vibrational_entropy_J_per_K_mol_atoms": {"50 K": 1.5, "100 K": 5.5, "200 K": 13.3, "298 K": 19.9, "600 K": 34.3, "1000 K": 46.2}, "isochoric_heat_capacity_J_per_K_mol_atoms": {"50 K": 3.4, "100 K": 8.3, "200 K": 14.5, "298 K": 18.1, "600 K": 22.6, "1000 K": 24.0}, "isochoric_specific_heat_at_298_K_J_per_g_K": 0.447, "mean_on_site_force_constant_N_per_m": {"Sr": 109, "Ga": 368, "Ta": 505, "Si": 739, "O": 272}, "rms_displacement_along_one_axis_at_298_K_Å": {"Sr": 0.087, "Ga": 0.073, "Ta": 0.068, "Si": 0.072, "O": 0.096}, "rms_displacement_along_one_axis_at_0_K_Å": {"Sr": 0.041, "Ga": 0.037, "Ta": 0.029, "Si": 0.042, "O": 0.059}, "rms_displacement_by_axis_at_298_K_Å": {"Sr": {"c": 0.084, "perpendicular to c": 0.088}, "Ga": {"c": 0.07, "perpendicular to c": 0.075}, "Ta": {"c": 0.062, "perpendicular to c": 0.071}, "Si": {"c": 0.071, "perpendicular to c": 0.073}, "O": {"c": 0.089, "perpendicular to c": 0.099}}}, "ground_state": {"method": "r²SCAN", "program": "dft", "energy_above_hull_meV_per_atom": 0, "magnetic_order": "none"}, "notes_on_the_results": {"notes": ["The zone's boundary is listed only where a wave doubles the cell. The softest mode there has 38% of its kinetic energy on Ta, 29% on O, 20% on Ga and 11% on Sr, and moves the atoms mostly along c. O moves furthest."]}, "run_times": {"this_property": ["r²SCAN single point (23 atoms, 96 k-points): 37 s on 4 vCPUs (AMD EPYC).", "r²SCAN single point, 156 runs: from 11 s (23 atoms, 96 k-points) to 2.2 min (92 atoms, 24 k-points) on 16 vCPUs, summing to 1.7 h.", "r²SCAN DFPT permittivity and Born charges with their ground state (23 atoms, 36 k-points, further k-points of its own for the field's response): 1.8 min on 4 vCPUs (Intel Xeon Platinum 8259CL).", "phonopy, phonon spectrum and thermal properties from given force constants (23 atoms): 8 s on 4 vCPUs (AMD EPYC).", "phonopy, phonon density of states from given force constants (23 atoms): 4 s on 4 vCPUs (AMD EPYC).", "phonopy, phonon dispersion from given force constants (23 atoms): 3 s on 4 vCPUs (AMD EPYC).", "Together these used 28 vCPU-hours."]}}